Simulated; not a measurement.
{"formula": "BaCl2·H2O", "space_group": "Pnma", "property": "point defect", "of": {"defect": "O on Cl's site", "site_is_one_of": [["Cl", "4c", 0.3783, 0.25, 0.8297], ["Cl", "4c", 0.3967, 0.25, 0.377]]}, "method": {"name": "r²SCAN supercell at one k-point, searched from several starting structures in PBEsol, corrected for its size, and set against HSE06's band edges", "program": "VASP 6.6.1, with our DFT code for the band edges and the permittivity, and pydefect 0.10.1 for the correction"}, "notes": ["Charges from +3 to −1 were calculated, in a supercell of 72 atoms whose images lie 10.2 Å apart. There, at one mean-value k-point, away from Γ, VASP relaxed 16 defect structures with PBEsol, and then, with r²SCAN, the best at each charge that the defect held. A relaxation stops, often at its first step in the second functional, once it is predicted to gain under 4 meV more in the first or 8 meV in the second, and that gain is counted. One that runs out of steps may have up to 50 meV left. The size correction (after Kumagai and Oba) uses a static permittivity of 7.0 to 11.5 by axis.", "The remaining notes are on the crystal's structure and ground state.", "The gap in r²SCAN is typically 20 to 30% too narrow, by our tests."], "caution": "Some of these results are doubtful; see the notes after them.", "values": {"stable_charges": null, "transition_levels": null, "formation_energy_with_fermi_level_at_valence_band_top_eV": null, "formation_energy_with_fermi_level_in_mid_gap_eV": null}, "structure": {"cell": {"a": 11, "b": 4.515, "c": 9.124}, "sites": [["Ba", "4c", 0.1916, 0.25, 0.1013], ["O", "4c", 0.1535, 0.25, 0.5912], ["H", "4c", 0.0824, 0.25, 0.6551], ["H", "4c", 0.1185, 0.25, 0.494], ["Cl", "4c", 0.3783, 0.25, 0.8297], ["Cl", "4c", 0.3967, 0.25, 0.377]], "relaxed_in": "r²SCAN", "starting_structure": "a calculated one from the Materials Project"}, "ground_state": {"method": "r²SCAN", "program": "our DFT code", "energy_above_hull_meV_per_atom": 1, "magnetic_order": "none"}, "notes_on_the_results": {"notes": ["The band edges are HSE06's, by our DFT code, 6.6 eV apart. Aligned by the mean electrostatic potential, HSE06's valence-band top lies 0.56 eV below r²SCAN's, and its conduction-band bottom 0.16 eV above r²SCAN's, whose gap is 5.89 eV with the supercell's settings. Unless it is said below, a deep level stays put while those edges move, so its depth changes by that edge's shift.", "The defect's levels aren't settled, since at a charge of +3 the whole cell rearranged. Started from the same rearrangement, the perfect supercell gains nothing that matters in PBEsol, so the rearrangement is the defect's own, and reaches too far for this cell.", "The study goes on without counting those runs of the defect, so none of the numbers below is settled. That leaves no calculated state at a charge of +3, though one there may be stable. It may lie far lower, so any formation energy below may be far too high, and any charge beyond those that were calculated is a guess. As the Fermi level rises through the gap, the defect's charge goes from +2 to +1, then 0, then −1. (+2/+1) lies 0.57 eV above the valence-band top and 6.05 eV below the conduction-band bottom. (+1/0) lies 1.89 eV above the valence-band top and 4.73 eV below the conduction-band bottom. (0/−1) lies 2.78 eV above the valence-band top and 3.83 eV below the conduction-band bottom. A missing state could only deepen the acceptor level.", "At a charge of −1, it has 3 Ba at 2.47 to 2.52 Å, 1 O at 3.19 Å and 1 H at 3.37 Å, where Cl had 3 H at 3.04 to 3.24 Å, 4 Ba at 3.20 to 3.38 Å and 3 O at 3.31 to 3.49 Å (of which 1 Ba is now 4.16 Å away, 2 O are now 4.05 to 4.08 Å away and 2 H are now 3.60 to 3.62 Å away), and lies 0.8 Å off the site. At a charge of 0, with one unpaired electron and 95% of the atoms' spin on one O, it has 3 Ba at 2.77 Å, 1 O at 3.20 Å and 1 H at 3.40 Å, where Cl had 3 H at 3.04 to 3.24 Å, 4 Ba at 3.20 to 3.38 Å and 3 O at 3.31 to 3.49 Å (of which 1 Ba is now 4.40 Å away, 2 O are now 4.10 to 4.12 Å away and 2 H are now 3.62 to 3.66 Å away), and lies 0.8 Å off the site. At a charge of +1, it has 1 Cl at 1.68 Å, 1 H at 1.90 Å and 2 Ba at 2.75 to 2.85 Å, where Cl had 3 H at 3.04 to 3.24 Å, 4 Ba at 3.20 to 3.38 Å and 3 O at 3.31 to 3.49 Å (of which 2 Ba are now 4.50 to 6.35 Å away, 3 O are now 4.43 to 6.05 Å away and 3 H are now 4.44 to 5.44 Å away), and lies 2.8 Å off the site, and 2 H atoms have moved 0.9 to 1.0 Å off their sites. At a charge of +2, with one unpaired electron and 56% of the atoms' spin on one O, it has 1 Cl at 1.59 Å and 2 Ba at 3.11 to 3.15 Å, where Cl had 3 H at 3.04 to 3.24 Å, 4 Ba at 3.20 to 3.38 Å and 3 O at 3.31 to 3.49 Å (of which 2 Ba are now 4.54 to 6.44 Å away, 3 O are now 4.58 to 6.26 Å away and 3 H are now 4.52 to 5.67 Å away), and lies 2.9 Å off the site.", "Formation energy, not settled: 1.66 eV with the Fermi level in mid-gap (−0.27 eV at the valence-band top and −1.65 eV at the conduction-band bottom), under the conditions of growth that favour the defect most, with chemical potentials, counted from the elements at 0 K, of −1.10 eV for O and −1.49 eV for Cl, in equilibrium with O₂ gas at 1000 K and 1 bar, solid BaCl₂ from the Materials Project, solid BaCl₂·2H₂O from the Materials Project and solid Ba(OH)Cl·2H₂O from the Materials Project. Under the conditions that favour it least, it costs 0.95 eV more. Where the energy is below zero, the defect would form until it had moved the Fermi level. These energies put the crystal 1 meV per atom above its competing phases of other formulas, which is within the functional's error, so it is taken as level with them, which narrows the chemical potentials' range or fixes them.", "At a charge of 0 the defect can capture an electron from the conduction-band bottom, which frees 3.83 eV. Its luminescence isn't settled, since its levels aren't, so these numbers are only for information. The atoms then move, by 6.7 amu^½ Å in mass-weighted distance, and give 1.55 eV to phonons, so the emission peaks at 2.28 eV. Of that relaxation, 0.47 eV is the correction for the cell's size, mostly for the ions' polarisation beyond it. The motion and its forces are only those within the cell. By the forces that set off that motion, the phonons' mean energy is 25 meV, and so the Huang–Rhys factor is 62. That makes the band 0.46 eV wide at half its height in the cold, and 0.69 eV at 300 K. The two states' parabolas cross 0.84 eV up, which is the classical barrier to capture without light. Any error in HSE06's gap passes into these energies.", "At a charge of +3 and +1 at least one starting structure didn't settle, or rearranged the whole cell, and is left out. It didn't settle on every site, so a lower one may have been missed.", "These further numbers aren't settled. A state at a charge of +3 isn't counted, since the whole cell rearranged. If it is counted, then by r²SCAN's own states, at +3, +2, +1, 0 and −1, (+3/+2) lies 0.02 eV above the valence-band top.", "At a charge of +1 and +2 it has moved so far that it is really an interstitial beside a vacancy. Only the nearest neighbours are listed, so longer bonds may be left out."], "on_the_method": {"known_error": "This sort of defect wasn't checked systematically, but donors' levels deeper than 0.1 eV were 0.4 eV from measured ones on average, and anion vacancies' 0.6 eV; formation energies were 0.5 eV off for Schottky and Frenkel pairs, nearly all in halides, and a like calculation of neutral oxygen vacancies was 0.8 eV off."}}, "run_times": {"this_property": ["Our DFT code, r²SCAN single point (24 atoms, 24 k-points): 13 s on 4 vCPUs (AMD EPYC).", "Our DFT code, HSE06 single point with band energies (24 atoms, 12 k-points, bands at 2 k-points): 88 s on 16 vCPUs (AMD EPYC).", "Our DFT code, r²SCAN single point with band energies (24 atoms, 48 k-points, bands at 4 k-points): 22 s on 4 vCPUs (AMD EPYC).", "Our DFT code, r²SCAN DFPT Γ-point phonons, permittivity and Born charges with their ground state (24 atoms, 24 k-points, further k-points of its own for the field's response): 49 s on 16 vCPUs (AMD EPYC).", "pydefect, finite-size charge corrections, 19 runs: 2 to 3 s each on 4 vCPUs (AMD EPYC), summing to 45 s.", "Its runs, timed or not, include those on the perfect crystal, and any on an element, but not those behind its hull of competing phases."]}}